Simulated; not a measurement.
{"series": "Te on C's site in different crystals", "what_changes": "the host, in order of its band gap", "about": "These values are gathered from the members' own records, and the series may have further members that aren't given here. A pair of members is compared in the methods that have both. The methods disagree on it if two put it in opposite orders, each by more than any stated margin, and it's otherwise too close to tell if one is within that margin. Signs are counted likewise. A percentage is null where the mean size is within the margin. Agreement between methods doesn't show that they're right.", "quantities": [{"quantity": "the donor level, at which it stops being positive, in eV below the conduction-band bottom", "methods_and_checks": ["Each member is one guest atom in a supercell at one k-point, corrected for the cell's size, and usually by a larger cell in r²SCAN, which in narrow gaps has four. With VASP its structures were searched for in PBEsol and relaxed in r²SCAN, with rVV10 where that is named. The hybrids HSE06 and DD-RSH-CAM, in our DFT code, start mainly from those and from each other's, and r²SCAN's levels are set against HSE06's band edges, so the three aren't independent. Spin–orbit coupling is left out. Where an element has several sites, members may be on different ones. A value that isn't settled is left out, and the members' own records have further doubts. On 104 measured levels r²SCAN was 14% of the gap off on average, which passed our mark. It missed on 3d metals on a site and in Ge. On 105 measured levels HSE06 was 13% of the gap off on average, which passed our mark. It missed on 3d metals on a site, on interstitials and in Ge. On 98 measured levels DD-RSH-CAM was 16% of the gap off on average, which passed our mark. It missed on 3d metals on a site, on interstitials, in Ge, on single acceptors, on interstitial hydrogen and on 3d metals. The tests of the method as it's run here weren't blind: the calculation, and our rules for which values count, were refined after results on those cases had been seen, though nothing was fitted to them. In earlier blind tests against measurement, all three passed our mark on hydrogen and missed it on single donors, and r²SCAN passed it on 3d metals and missed it on single acceptors. A level in the gap is never negative, so the tally of signs says nothing here."], "members": [{"member": "SiC (F-43m)", "note": "A spread carrier makes it less sure in HSE06. It isn't settled in r²SCAN and DD-RSH-CAM.", "HSE06": 0.06}, {"member": "B4C (Cm)", "note": "It is (+2/0) in each method.", "r²SCAN": 1.63, "HSE06": 1.69, "DD-RSH-CAM": 1.8}]}, {"quantity": "formation energy from the elements at 0 K, with the Fermi level in mid-gap, in eV", "methods_and_checks": ["The guest comes from its element at 0 K, and any atom that it replaces returns to its own, so no compound limits their chemical potentials. The Fermi level is in the middle of HSE06's gap, and each method has its own lowest charge there. The elements have r²SCAN's structures and magnetic orders in each method, but for weak moments and moves worth under 0.05 eV, and any change that r²SCAN found in a larger supercell is added in each. Unless it's noted otherwise, the r²SCAN and rev-vdW-DF2 values are VASP's, shifted by our DFT code's difference from it on single points in r²SCAN. The HSE06 value comes from the same code and supercells as its levels, with no dispersion forces. The rev-vdW-DF2 value comes from single points in VASP on r²SCAN's structures and spins, at each charge within 0.5 eV of the lowest in r²SCAN. HSE06's and rev-vdW-DF2's formation energies haven't been checked against measurements."], "members": [{"member": "SiC (F-43m)", "r²SCAN": 5.93, "HSE06": 5.7, "rev-vdW-DF2": 5.94}, {"member": "SiC (P6_3mc)", "r²SCAN": 6.86, "HSE06": 6.64, "rev-vdW-DF2": 6.89}, {"member": "B4C (Cm)", "r²SCAN": 8.37, "HSE06": 8.27, "rev-vdW-DF2": 8.41}, {"member": "C (Fd-3m)", "r²SCAN": 18.66, "rev-vdW-DF2": 18.74}], "agreement": {"margin": 0.1, "all methods": {"on_each_member's_sign": {"agree": 4, "disagree": 0}, "on_each_pair's_order": {"agree": 6, "disagree": 0}}, "rev-vdW-DF2 against r²SCAN": {"on_each_member's_sign": {"agree": 4, "disagree": 0}, "on_each_pair's_order": {"agree": 6, "disagree": 0}, "mean_difference": 0.04, "mean_absolute_difference_as_percent_of_the_mean_size": 0.4, "mean_absolute_difference_in_changes_between_members_as_percent_of_their_mean_size": 0.6}, "HSE06 against r²SCAN": {"on_each_member's_sign": {"agree": 3, "disagree": 0}, "on_each_pair's_order": {"agree": 3, "disagree": 0}, "mean_difference": -0.183, "mean_absolute_difference_as_percent_of_the_mean_size": 2.6, "mean_absolute_difference_in_changes_between_members_as_percent_of_their_mean_size": 5.3}}}]}